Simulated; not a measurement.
{"formula": "W3Te2Se4", "space_group": "P-6m2", "property": "point defect", "of": {"defect": "Te vacancy"}, "method": {"name": "DD-RSH-CAM supercell at one k-point, with the atoms held where r²SCAN+rVV10 left them after a search in PBEsol, and corrected for its size", "program": "VASP 6.6.1, with our DFT code for the band gap and the permittivities, and pydefect 0.10.1 for the correction", "known_error": "Seven anion vacancies' levels were 0.2 eV from measured ones on average."}, "notes": ["Charges from +2 to −2 were calculated, in a supercell of 81 atoms whose images lie 10.1 Å apart. There, at one mean-value k-point, away from Γ, VASP relaxed nine defect structures with PBEsol, and then, with r²SCAN+rVV10, the best at each charge that the defect held. A relaxation stops, often at its first step in the second functional, once it is predicted to gain under 4 meV more in the first or 8 meV in the second, and that gain is counted. One that runs out of steps may have up to 50 meV left. The size correction (after Kumagai and Oba) uses a static permittivity of 6.0 to 16.1 by axis.", "The remaining notes are on the crystal's structure and ground state.", "Without spin–orbit coupling, a narrow gap in r²SCAN+rVV10 of a compound of Sb, Te, Hg or Tl can be too wide as well as too narrow.", "With spin–orbit coupling a gap in r²SCAN+rVV10 is usually too narrow, so it needn't be nearer the real one than the gap without."], "caution": "Some of these results are doubtful; see the notes after them.", "structure": {"cell": {"a": 3.373, "c": 20.91}, "sites": [["W", "1a", 0, 0, 0], ["W", "2h", "1/3", "2/3", 0.3295], ["Te", "2h", "1/3", "2/3", 0.0893], ["Se", "2g", 0, 0, 0.251], ["Se", "2g", 0, 0, 0.4079]], "relaxed_in": "r²SCAN+rVV10", "starting_structure": "a calculated one from the Alexandria database"}, "values": {"stable_charges": null, "transition_levels": null}, "ground_state": {"method": "r²SCAN+rVV10", "program": "our DFT code", "energy_above_hull_meV_per_atom": 50, "magnetic_order": "none"}, "notes_on_the_results": {"notes": ["VASP then ran DD-RSH-CAM on four of the defect's structures and on the perfect cell, with the atoms held. Those are the states that were stable in r²SCAN or might become so, and the hybrid hasn't tested any other charge. The valence-band top is the perfect cell's highest level, moved by r²SCAN's step from its k-point to the true top, and the gap of 1.1 eV is DD-RSH-CAM's by our DFT code. These values leave out spin–orbit coupling, which narrows the ground state's gap by 0.24 eV. DD-RSH-CAM's share of exact exchange falls from 100% at short range to 8% at long range, which is the inverse of the crystal's electronic permittivity, and is half way between at 0.4 Å. Where a band edge is made of d levels whose shell isn't full, DD-RSH-CAM's gap can be far too wide: by 1 to 3 eV in the monoxides from MnO to NiO (Liu et al., 2020, J. Phys.: Condens. Matter 32, 015502). In our tests it is 0.7 eV too wide in TiO₂, whose shell is empty, and in LiCoO₂, whose cobalt has no moment, it is 6.5 eV where HSE06 gives 4.2.", "Its levels in DD-RSH-CAM aren't settled, since not every run finished soundly.", "Counting from the valence-band top, the study from r²SCAN+rVV10's energies, in HSE06's gap of 1.1 eV, has no level in the gap.", "These further numbers aren't settled. By DD-RSH-CAM's own states, at +1, 0 and −1, the charge is 0 throughout the gap."]}, "run_times": {"this_property": ["Our DFT code, r²SCAN DFPT permittivity and Born charges with their ground state (9 atoms, 162 k-points, further k-points of its own for the field's response): 37 s on 16 vCPUs (AMD EPYC).", "Our DFT code, RPA@r²SCAN dielectric matrix at one q-point with its ground state (9 atoms, 9 k-points, 859 empty bands, 150 eV screening cutoff): 40 s on 16 vCPUs (AMD EPYC).", "Our DFT code, DD-RSH-CAM single point (9 atoms, 128 k-points): 1.7 min on 16 vCPUs (AMD EPYC).", "Our DFT code, DD-RSH-CAM's screened stand-in single point with band energies (9 atoms, 128 k-points, bands at 3 k-points): 1.9 min on 16 vCPUs (AMD EPYC).", "Our DFT code, r²SCAN single point, 2 runs (9 atoms): 12 s (98 k-points) and 16 s (242 k-points) on 4 vCPUs (AMD EPYC).", "Our DFT code, r²SCAN single point with band energies, 2 runs (9 atoms, 98 k-points): 12 s (bands at 6 k-points) and 16 s (bands at 39 k-points) on 4 vCPUs (AMD EPYC).", "Our DFT code, HSE06 single point with band energies (9 atoms, 128 k-points, bands at 3 k-points): 1.8 min on 16 vCPUs (AMD EPYC).", "Our DFT code, r²SCAN single point with band energies (9 atoms, 162 k-points, bands at 4 k-points): 12 s on 4 vCPUs (AMD EPYC).", "Our DFT code, r²SCAN DFPT Γ-point phonons, permittivity and Born charges with their ground state (9 atoms, 242 k-points, further k-points of its own for the field's response): 75 s on 16 vCPUs (AMD EPYC).", "pydefect, finite-size charge corrections, 13 runs: 3 s each on 4 vCPUs (AMD EPYC), summing to 39 s.", "Its runs, timed or not, include those on the perfect crystal, and the semilocal search for the defect's structures."]}}